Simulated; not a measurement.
{"formula": "Ba2As", "space_group": "I4/mmm", "property": "shifts of the vibrations at Γ with pressure", "method": {"name": "harmonic modes at Γ, from force constants by displacements in r²SCAN+rVV10, in cells with 2% less and more volume, with the shape and atoms relaxed, in the same magnetic order", "program": "The DFT code, with our own scripts for the modes and their slopes", "known_error": "In our only test on a metal, Sb, the slope was nearly twice the measured one, while in 14 insulators without moments, half of 62 measured slopes, all under 10 cm⁻¹ per GPa, were met within 0.4."}, "notes": ["A Grüneisen parameter is −d ln ν/d ln V, and a slope is that times the frequency over the bulk modulus, both at zero pressure and 0 K.", "A line whose frequency is imaginary or zero is given no shift.", "Under 50 cm⁻¹ neither a Grüneisen parameter nor a slope counts as a value, since a small error in the forces can change them much.", "In our tests, two codes' Grüneisen parameters differed by up to 0.15 for lines above 170 cm⁻¹, and mostly by up to 0.4 for those from 90 to 150, and none under 90 was compared. For a line near 90 cm⁻¹ that pressure softens fast, they were −5.9 and −4.4.", "A negative frequency is an imaginary one.", "The k-points can move a metal's low modes far: in our tests a denser mesh raised one by half in one metal, and made a large imaginary one real in another."], "caution": "Some of these results are doubtful; see the notes after them.", "structure": {"cell": {"a": 4.972, "c": 17.961}, "sites": [["Ba", "4c", 0, 0.5, 0], ["Ba", "4e", 0, 0, 0.1839], ["As", "4e", 0, 0, 0.3673]], "relaxed_in": "r²SCAN+rVV10", "starting_structure": "a calculated one from the Materials Project"}, "values": {"highest_mode_slope_cm-1_per_GPa": null, "highest_mode_gruneisen_parameter": null, "least_gruneisen_parameter_of_modes_from_50_cm-1": null, "modes": [{"frequency_cm-1": -21, "symmetry": "B2u", "allowed_in": "neither Raman nor infrared", "gruneisen_parameter": null, "slope_cm-1_per_GPa": null, "kinetic_energy_and_motion": "Ba 100%"}, {"frequency_cm-1": 46, "symmetry": "Eu", "allowed_in": "infrared", "gruneisen_parameter": null, "slope_cm-1_per_GPa": null, "kinetic_energy_and_motion": "Ba 91%"}, {"frequency_cm-1": 58, "symmetry": "Eg", "allowed_in": "Raman", "gruneisen_parameter": null, "slope_cm-1_per_GPa": null, "kinetic_energy_and_motion": "Ba 82%, As 18%"}, {"frequency_cm-1": 81, "symmetry": "Eu", "allowed_in": "infrared", "gruneisen_parameter": null, "slope_cm-1_per_GPa": null, "kinetic_energy_and_motion": "Ba 63%, As 37%"}, {"frequency_cm-1": 87, "symmetry": "A1g", "allowed_in": "Raman", "gruneisen_parameter": null, "slope_cm-1_per_GPa": null, "kinetic_energy_and_motion": "Ba 97%"}, {"frequency_cm-1": 87, "symmetry": "Eg", "allowed_in": "Raman", "gruneisen_parameter": null, "slope_cm-1_per_GPa": null, "kinetic_energy_and_motion": "As 82%, Ba 18%; stretches Ba–As"}, {"frequency_cm-1": 95, "symmetry": "Eu", "allowed_in": "infrared", "gruneisen_parameter": null, "slope_cm-1_per_GPa": null, "kinetic_energy_and_motion": "Ba 67%, As 33%; stretches Ba–As"}, {"frequency_cm-1": 105, "symmetry": "A2u", "allowed_in": "infrared", "gruneisen_parameter": null, "slope_cm-1_per_GPa": null, "kinetic_energy_and_motion": "Ba 87%"}, {"frequency_cm-1": 122, "symmetry": "A2u", "allowed_in": "infrared", "gruneisen_parameter": null, "slope_cm-1_per_GPa": null, "kinetic_energy_and_motion": "As 65%, Ba 35%; stretches Ba–As"}, {"frequency_cm-1": 143, "symmetry": "A1g", "allowed_in": "Raman", "gruneisen_parameter": null, "slope_cm-1_per_GPa": null, "kinetic_energy_and_motion": "As 97%; stretches Ba–As"}], "bulk_modulus_GPa": 27, "percent_change_of_axes_for_1_percent_of_volume": {"a": 0.44, "c": 0.13}}, "ground_state": {"method": "r²SCAN+rVV10", "program": "dft", "energy_above_hull_meV_per_atom": 65, "magnetic_order": "ferromagnetic", "kind_of_order_is_decided_in_this_method": false}, "notes_on_the_results": {"notes": ["The moments nearly vanish within this range of volume, which may be part of what moves the lines.", "If it's really a metal, free electrons largely hide the infrared lines.", "An imaginary frequency means that in r²SCAN+rVV10 the crystal would distort along that vibration. Moving the atoms along the vibration at 21i cm⁻¹ would lower the space group to I-4m2.", "No shift counts as a value, since the structure is unstable as calculated.", "Its harmonic spectrum, by frozen waves, isn't settled, since shifts of the atoms by about 0.003 Å changed the energy or the moments by more than harmonic forces allow. So its stability isn't known, and the same may have spoilt the numbers here. r²SCAN can invent an imaginary mode in a magnetic metal: in our test it gave a stable ferromagnet (hcp Co) a large one, in two programs.", "The remaining notes are on the crystal's structure and ground state.", "The magnetic order is undecided, since the lowest states are too close to rank with confidence. DFT often gives a metal weak moments that the real one lacks, so this one's may not be real."]}, "run_times": {"this_property": ["r²SCAN+rVV10 relaxation in a fixed cell, 5 runs (6 atoms, 392 k-points, spin-polarised): from 12 s (1 step) to 19 s (2 steps) on 16 vCPUs (AMD EPYC), summing to 76 s.", "r²SCAN+rVV10 finite-difference Γ-point phonons with their ground state, 3 runs (6 atoms, 392 k-points, spin-polarised): 5.3 to 6.4 min each on 16 vCPUs (AMD EPYC), summing to 17 min.", "Together these used 4.9 vCPU-hours."]}}